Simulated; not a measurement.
{"formula": "MgIn4Sn3", "space_group": "Immm", "property": "optical response and colour of a metal", "method": {"name": "r²SCAN", "program": "dft", "known_error": "In our tests on 21 metals, its reflectance near 633 nm missed the measured one by 4 percentage points in the median, but by 19 to 28 in copper, TiN and AuAl₂, and in an earlier test by 38 in VN."}, "notes": ["The spectrum is that of independent particles, without local fields or spin–orbit coupling. The free electrons' damping isn't calculated, but taken as 0.1 eV. The transitions between bands are smeared by 0.1 eV, and their lifetimes, which would smooth peaks and dips, are left out.", "A reflectance is a flat surface's at normal incidence, and the colour is that of its mirror reflection in daylight. They and ε are means over polarisations. The film is free-standing and has that mean ε, and the sunlight is AM1.5G. The sphere is far smaller than the wavelength, and a value for a range is a mean over photon energy.", "The lowest plasmon is taken as the first energy at which ε₁ rises through zero with an ε₂ under 2, or under 5 if that zero is sharp. The strongest peak of energy loss can lie far higher. Over 8 eV ε₁ often grazes zero, so the plasmon can be many eV wide, and another zero could have counted. Its energy hasn't been tested against measurement.", "The remaining notes are on the crystal's structure and ground state.", "r²SCAN puts grey tin, the reference for Sn, about 0.1 eV per atom too far below white tin, the metal (against the real difference in Mehl et al., arXiv:2010.07168). So a metal's formation energy can be about 0.1 eV too high for each Sn atom, as our fit to measured intermetallics also finds, with a wide scatter. That changes its energy above the hull only where elemental Sn is a competing phase."], "values": {"unscreened_plasma_energy_of_free_electrons_eV": 7.63, "least_unscreened_plasma_energy_over_polarisations_eV": 6.28, "polarisation_of_plasmon_and_onset": "along b", "lowest_plasmon_eV": 11.91, "interband_onset_eV": null, "reflectance_percent": {"450 nm": 85, "550 nm": 84, "633 nm": 85, "650 nm": 85}, "permittivity_at_633_nm": {"ε1": -35, "ε2": 21}, "interband_ε2": {"0.5 eV": 165, "0.75 eV": 95, "1 eV": 67, "1.25 eV": 49, "1.5 eV": 36, "2 eV": 19, "3 eV": 7.1, "5 eV": 1.6}, "plasmonic_quality_−ε1/ε2_at_633_nm": 1.7, "colour_CIELAB": {"L*": 94, "a*": 0, "b*": 0, "C*": 0}, "sunlight_absorbed_by_an_opaque_piece_percent": 14, "daylight_through_a_10_nm_film_percent": 14, "width_of_hyperbolic_range_eV": 0.0, "absorption_of_a_small_sphere_in_water_um2_per_um3": {"400 to 700 nm": 5.4, "700 to 1350 nm": 1.4}, "mean_interband_ε2_from_800_to_2500_nm": 75}, "structure": {"cell": {"a": 3.234, "b": 5.075, "c": 25.752}, "sites": [["Mg", "2a", 0, 0, 0], ["In", "4j", 0.5, 0, 0.1013], ["In", "4j", 0.5, 0, 0.2233], ["Sn", "2c", 0.5, 0.5, 0], ["Sn", "4j", 0.5, 0, 0.3465]], "relaxed_in": "r²SCAN", "starting_structure": "a calculated one from the Alexandria database"}, "ground_state": {"method": "r²SCAN", "program": "dft", "energy_above_hull_meV_per_atom": 122, "magnetic_order": "none"}, "notes_on_the_results": {"notes": ["The free electrons' plasma energy is 7.63 eV (8.0 along a, 8.5 along b and 6.3 along c). The plasmon is given for light polarised along b, where the crystal conducts best. With the transitions between bands, the lowest plasmon lies at 11.91 eV, where that polarisation's ε₁ rises through zero and ε₂, with the free electrons' part, is 0.13.", "For light polarised along b, the ε₂ of the transitions between bands is already over 1 at 0.3 eV, the lowest energy that is looked at, so no onset is given. A clear window, in which it stays under 1 just above the plasmon, is looked for only where the plasmon lies under 5 eV.", "At 633 nm, depending on the polarisation, it reflects 88% along a, 87% along b and 80% along c, a contrast of 8 points.", "The absorption of a small sphere of it in water has no strong, clear peak between 0.5 and 5 eV, but rises to 93 μm² per μm³ by 5 eV. The sphere's plasmon needs ε₁ near −3.5 and a small ε₂."]}, "run_times": {"this_property": ["r²SCAN single point with independent-particle optics (8 atoms, 392 k-points, 196-point k-mesh for the optics, 114 bands, k·p interpolation between the k-points): 1.7 min on 4 vCPUs (AMD EPYC)."]}}